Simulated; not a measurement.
{"formula": "PbMoO4", "space_group": "I4_1/a", "property": "the elastic constants, and the bulk, shear and Young's moduli", "method": {"name": "small strains, starting from the crystal as relaxed in revTPSS", "program": "VASP 6.6.1", "run_in": "revTPSS", "as_run": ["VASP strained the relaxed crystal, in revTPSS."], "in_general": "The cell is strained slightly along each independent direction, its atoms are relaxed, and the elastic constants are read from the stresses, in the ground state's own method and magnetic order. The moduli are Hill's means for a dense polycrystal at 0 K. They say how a perfect crystal gives at first, and nothing of when it yields or breaks. Our DFT code, VASP or ABINIT gives the forces and stresses, and our own scripts fit the constants to them. Outside our DFT code they also relax the atoms, and they correct VASP's stress for its cutoff."}, "notes": ["VASP strained the relaxed crystal, in revTPSS."], "values": {"bulk_modulus_in_GPa": 71, "shear_modulus_in_GPa": 25, "Young's_modulus_in_GPa": 68}, "structure": {"origin_choice": 2, "cell": {"a": 5.463, "c": 12.062}, "sites": [["Pb", "4a", 0, 0.25, 0.125], ["Mo", "4b", 0, 0.25, 0.625], ["O", "16f", 0.1399, 0.0162, 0.7068]], "relaxed_in": "revTPSS", "starting_structure": "a measured one from the Crystallography Open Database"}, "notes_on_the_results": {"notes": ["Elastic constants in GPa (atoms relaxed under strains of about 1%, x along a and y in the plane of a and b): C₁₁ = 108, C₁₂ = 65.7, C₁₃ = 50.9, C₃₃ = 92.3, C₄₄ = 25.0, C₆₆ = 38.0, C₁₆ = −13.1.", "A polycrystal, by Hill's mean: bulk modulus 70.8 GPa, shear modulus 25.3 GPa, Young's modulus 67.8 GPa, Poisson's ratio 0.34."]}, "run_times": {"this_calculation": ["The learned potential PET-OMat, finite-difference Hessian to precondition DFT's relaxation, 5 runs (12 atoms): 15 to 20 s each on 4 vCPUs (AMD EPYC), summing to 93 s.", "VASP, revTPSS relaxation in a fixed cell for the elastic constants, 5 runs (12 atoms, 128 k-points): from 2.8 min (1 step) to 13 min (5 steps) on 16 vCPUs, summing to 41 min.", "Together these used 11 vCPU-hours."]}}